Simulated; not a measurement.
{"material": "amorphous SiO₂/largely crystalline HfO₂ with an oxide layer of 75% P and 25% Pr", "family": "dipole layers between amorphous silica and largely crystalline hafnia", "design": {"dopant": "P", "codopant": "Pr", "share": 25}, "added_cations_1e14_per_cm2": {"P": 5.44, "Pr": 1.81}, "method": "Learned potentials made this structure. NEP89 quenched the two films, and PET-MAD relaxed them, and then, with every mass set to 25 u, melted the middle of the stack at 5000 K, held it at 3200 K for 4.5 ps, cooled it to 1400 K in 9 ps and then to 100 K, and relaxed it. r²SCAN in our DFT code at 500 eV (PAW, Γ point, dipole correction) then relaxed it for up to 12 steps, towards 0.12 eV/Å. Atoms tagged 0 stayed where the potentials put them, and those tagged 2 moved as one body. The undoped stacks' and crystalline oxides' values were calculated beforehand in our DFT code, with the same PAW files. A threshold shift is the vacuum step of a blank, which is the same stack with a layer of HfO₂, less this stack's. The learned potential is poor for open 4f shells, so it melted La in place of Pr, and only the DFT relaxation tells the two apart. There Pr is trivalent, with its 4f electrons held in the core, so their levels are left out of the gap. In trials with P alone, no chain of bonds joined the silica to the hafnia in 3 of 16 cells. The shift of such a cell is that of two separate faces with the oxide between them, and not of a bonded gate stack.", "check_against_measurements": "This method missed its check: for six elements, differences between mean shifts were 0.32 V off, where 0.25 was allowed and predicting no change gives 0.44. That supports a large change's direction, and not its size. The other quantities are unchecked. No measured shift was compared for P. No measured shift was compared for Pr.", "limits": "There is no silicon channel, gate metal or fixed charge, and the layer was put at the interface by hand. The potentials have no explicit long-range electrostatics. PET-MAD's energies favour large dipoles more than r²SCAN's do, so it probably exaggerates differences between layers. The slab's free faces can set its gap. The melt's height is fixed by an assumed volume for each oxide, which the added thickness mostly repeats.", "note": "This is one small glass. Its step scatters from glass to glass by 0.6 to 1.2 V, depending on the layer, so only the mean of many is a prediction. A state's shares are as our DFT code divides it among the atoms, and another division would give other shares.", "caution": "Some of these results are doubtful; see the notes after them.", "zero_of_the_shifts": "The blank only adds HfO₂ to HfO₂, which should shift nothing, yet its vacuum step lies 0.26 ± 0.05 V from that of the stack with no layer, for an unknown cause. So the zero of these shifts is unsure by about that much, and those from the blank were mostly more negative than the measured ones.", "threshold_shift_of_all_cells_V": {"mean": -0.481, "standard_error": 0.098, "cells": 127, "mean_from_the_stack_with_no_layer": -0.208}, "r2SCAN": {"vacuum_step_hafnia_less_silica_eV": -0.735, "slab_gap_eV": 4.338, "highest_filled_state_shares": {"O": 0.96, "Si": 0.0, "Hf": 0.04, "P": 0.0, "Pr": 0.0}, "lowest_empty_state_shares": {"O": 0.38, "Si": 0.0, "Hf": 0.62, "P": 0.0, "Pr": 0.0}, "threshold_shift_V": -0.367, "largest_force_left_eV_per_angstrom": 0.115, "dopants": {"P": {"effective_coordination_number": 3.9, "oxygen_bond_angstrom": 1.536, "share_of_its_oxygens_on_Si": 0.22, "share_of_its_oxygens_on_Hf": 0.52}, "Pr": {"effective_coordination_number": 5.2, "oxygen_bond_angstrom": 2.428, "share_of_its_oxygens_on_Si": 0.36, "share_of_its_oxygens_on_Hf": 0.18}}, "Si_O_Si_bridges": 43, "oxygens_on_one_Si": 9, "O_O_bonds": 0}, "structure_from_the_learned_potentials": {"cell_angstrom": [10.5, 10.5, 30.0], "elements": "O Si O Si O O Si Si O Si O Si O O O O Si O O O O Si Si O O O Si O O O O O Si O O O O Si O O O O Si O O Si Si Si O O O Si O O Si O O O O O O Si Si O O O O O Si Si Si Si O O O O O Hf O Hf O Hf O O O O Hf O O O Hf O O O Hf Hf O O O O O Hf O O O Hf O O O O O Hf Hf Hf Hf Hf Hf O O Hf O O O O Hf Hf O Hf O O Hf O Hf O O O O Hf Hf Hf O O O O O O P P P O O O O O Pr O Pr O P P O O O O O O O O P O", "tags": "11000111100000111010100001100110101010001001010000001100100111111111110012121112111122121221121111122122122212211212212221221212222211112212121111111111111111111111111111", "positions_angstrom": [[1.181, 1.616, 14.387], [7.415, 10.239, 11.314], [5.775, 4.204, 5.434], [0.482, 7.724, 6.077], [7.397, 4.171, 7.444], [1.418, 5.706, 12.949], [3.044, 10.454, 11.707], [4.394, 6.262, 10.889], [6.491, 3.574, 12.035], [7.151, 4.893, 5.997], [1.87, 5.605, 8.312], [2.647, 4.184, 8.323], [4.549, 8.046, 6.335], [10.038, 4.964, 7.309], [6.663, 2.793, 9.479], [4.992, 4.826, 10.309], [6.62, 6.626, 9.577], [0.224, 9.252, 5.533], [7.874, 7.57, 9.345], [6.677, 8.81, 7.448], [9.855, 1.482, 12.418], [1.114, 0.074, 5.985], [10.056, 5.0, 5.677], [2.691, 8.866, 8.238], [0.391, 0.531, 7.354], [2.735, 3.646, 9.846], [2.872, 2.769, 11.173], [0.072, 7.45, 7.653], [1.223, 1.496, 5.204], [10.13, 5.723, 9.761], [9.143, 3.525, 10.865], [8.544, 4.627, 5.173], [2.521, 8.291, 9.768], [0.797, 4.043, 5.197], [1.512, 0.053, 12.21], [3.434, 2.932, 5.488], [6.735, 9.948, 9.846], [5.918, 7.465, 6.966], [4.088, 4.281, 7.587], [10.306, 6.548, 5.195], [3.318, 5.827, 14.694], [8.363, 1.619, 7.539], [0.286, 5.98, 8.333], [7.451, 5.221, 10.101], [2.669, 10.062, 6.039], [6.361, 3.981, 10.491], [9.507, 0.617, 8.161], [7.537, 9.067, 8.794], [5.611, 6.534, 8.258], [2.092, 7.518, 6.025], [8.942, 9.605, 8.266], [4.738, 3.371, 6.391], [7.715, 1.32, 11.263], [9.811, 1.255, 9.654], [7.131, 2.637, 7.928], [1.788, 3.089, 7.451], [9.089, 6.03, 12.118], [5.706, 2.26, 7.161], [6.842, 6.506, 6.029], [3.912, 3.31, 12.305], [3.423, 9.222, 10.786], [9.194, 1.907, 11.018], [5.301, 3.217, 13.068], [5.763, 7.138, 10.845], [2.426, 7.931, 13.439], [3.305, 6.854, 9.917], [3.423, 1.278, 10.84], [1.048, 8.183, 10.329], [0.896, 1.465, 12.853], [9.121, 5.136, 10.854], [1.808, 2.898, 5.813], [3.081, 8.616, 6.673], [3.452, 0.416, 19.106], [1.997, 8.987, 24.823], [7.038, 5.264, 19.176], [5.497, 8.985, 24.819], [3.907, 5.715, 18.951], [1.626, 9.429, 19.382], [0.604, 7.853, 18.936], [3.748, 2.588, 24.385], [2.314, 5.426, 21.033], [3.904, 1.683, 20.698], [0.394, 0.527, 18.917], [3.358, 8.44, 19.937], [3.75, 4.057, 22.994], [7.249, 4.056, 23.003], [2.411, 4.144, 19.466], [2.006, 6.544, 24.768], [4.745, 0.122, 17.168], [0.247, 4.06, 23.006], [7.247, 2.583, 24.39], [5.724, 9.931, 14.746], [5.2, 8.114, 17.347], [8.997, 6.543, 24.774], [3.886, 6.667, 20.7], [0.187, 1.544, 20.602], [5.738, 7.564, 19.833], [8.548, 7.854, 19.7], [1.711, 0.003, 21.135], [2.001, 3.736, 24.815], [7.251, 1.331, 22.804], [6.604, 8.337, 15.819], [3.756, 6.586, 22.809], [0.24, 1.334, 22.808], [7.468, 7.032, 17.129], [5.5, 5.175, 23.291], [0.245, 9.306, 23.009], [7.25, 6.584, 22.812], [9.635, 5.191, 18.006], [3.746, 9.305, 23.002], [8.995, 3.735, 24.823], [5.681, 6.24, 18.039], [9.454, 7.163, 18.09], [3.749, 7.837, 24.396], [5.144, 9.43, 19.002], [0.247, 7.839, 24.403], [8.997, 5.176, 23.299], [2.05, 2.56, 20.848], [5.499, 1.292, 24.755], [7.248, 7.836, 24.399], [3.746, 1.331, 22.803], [9.107, 0.12, 21.2], [7.25, 9.303, 23.005], [5.499, 6.541, 24.769], [7.306, 0.764, 20.607], [0.246, 2.588, 24.393], [5.343, 10.422, 21.055], [5.498, 10.419, 23.286], [0.249, 6.586, 22.817], [8.995, 8.987, 24.827], [1.996, 10.423, 23.292], [5.495, 3.734, 24.816], [7.405, 6.772, 20.75], [1.505, 4.499, 17.626], [5.891, 2.386, 20.807], [6.89, 10.28, 18.964], [1.996, 1.296, 24.76], [8.996, 10.423, 23.293], [7.213, 3.863, 20.61], [2.0, 5.176, 23.293], [5.612, 5.381, 21.254], [8.994, 1.293, 24.766], [8.503, 2.408, 20.219], [8.634, 5.208, 21.205], [10.173, 9.617, 14.489], [3.989, 3.06, 19.297], [2.634, 6.46, 13.33], [5.353, 0.194, 13.527], [4.839, 5.595, 15.005], [5.347, 4.347, 14.224], [0.307, 3.405, 19.363], [10.038, 2.943, 16.97], [3.875, 0.026, 13.145], [8.253, 9.643, 16.199], [0.429, 0.875, 16.316], [1.47, 2.679, 11.917], [10.417, 7.987, 12.323], [2.682, 1.719, 16.918], [0.078, 3.982, 17.915], [9.237, 8.785, 15.337], [5.642, 6.839, 14.69], [6.121, 10.159, 12.324], [4.975, 5.188, 16.454], [8.608, 9.283, 11.644], [2.292, 9.809, 17.342], [10.091, 7.959, 16.323], [3.891, 6.116, 12.401], [8.272, 7.9, 14.523], [3.317, 0.492, 17.474], [5.597, 1.734, 13.716]]}, "structure_after_r2SCAN": {"cell_angstrom": [10.5, 10.5, 30.0], "elements": "O Si O Si O O Si Si O Si O Si O O O O Si O O O O Si Si O O O Si O O O O O Si O O O O Si O O O O Si O O Si Si Si O O O Si O O Si O O O O O O Si Si O O O O O Si Si Si Si O O O O O Hf O Hf O Hf O O O O Hf O O O Hf O O O Hf Hf O O O O O Hf O O O Hf O O O O O Hf Hf Hf Hf Hf Hf O O Hf O O O O Hf Hf O Hf O O Hf O Hf O O O O Hf Hf Hf O O O O O O P P P O O O O O Pr O Pr O P P O O O O O O O O P O", "tags": "11000111100000111010100001100110101010001001010000001100100111111111110012121112111122121221121111122122122212211212212221221212222211112212121111111111111111111111111111", "positions_angstrom": [[1.031, 1.455, 14.477], [7.435, 10.208, 11.353], [5.775, 4.204, 5.434], [0.482, 7.724, 6.077], [7.397, 4.171, 7.444], [1.428, 5.695, 12.757], [3.031, 10.465, 11.7], [4.412, 6.283, 10.897], [6.497, 3.576, 12.057], [7.151, 4.893, 5.997], [1.87, 5.605, 8.312], [2.647, 4.184, 8.323], [4.549, 8.046, 6.335], [10.038, 4.964, 7.309], [6.671, 2.805, 9.48], [4.996, 4.834, 10.325], [6.634, 6.612, 9.571], [0.224, 9.252, 5.533], [7.883, 7.553, 9.305], [6.677, 8.81, 7.448], [9.849, 1.453, 12.408], [1.114, 0.074, 5.985], [10.056, 5.0, 5.677], [2.691, 8.866, 8.238], [0.391, 0.531, 7.354], [2.704, 3.65, 9.862], [2.856, 2.779, 11.205], [0.072, 7.45, 7.653], [1.223, 1.496, 5.204], [10.125, 5.683, 9.747], [9.142, 3.516, 10.894], [8.544, 4.627, 5.173], [2.516, 8.287, 9.771], [0.797, 4.043, 5.197], [1.506, 0.031, 12.231], [3.434, 2.932, 5.488], [6.738, 9.899, 9.889], [5.918, 7.465, 6.966], [4.088, 4.281, 7.587], [10.306, 6.548, 5.195], [3.197, 5.684, 14.636], [8.363, 1.619, 7.539], [0.286, 5.98, 8.333], [7.456, 5.213, 10.119], [2.669, 10.062, 6.039], [6.361, 3.981, 10.512], [9.507, 0.617, 8.161], [7.537, 9.067, 8.794], [5.611, 6.534, 8.258], [2.092, 7.518, 6.025], [8.942, 9.605, 8.266], [4.738, 3.371, 6.391], [7.707, 1.296, 11.251], [9.812, 1.26, 9.648], [7.131, 2.637, 7.928], [1.788, 3.089, 7.451], [9.09, 6.056, 12.107], [5.706, 2.26, 7.161], [6.842, 6.506, 6.029], [3.933, 3.324, 12.303], [3.41, 9.23, 10.784], [9.186, 1.894, 11.021], [5.307, 3.22, 13.096], [5.79, 7.143, 10.838], [2.348, 7.879, 13.521], [3.327, 6.864, 9.913], [3.399, 1.292, 10.837], [1.048, 8.153, 10.328], [0.868, 1.418, 12.92], [9.131, 5.13, 10.868], [1.808, 2.898, 5.813], [3.081, 8.616, 6.673], [3.163, 0.21, 19.27], [1.703, 8.757, 24.985], [6.734, 5.083, 19.305], [5.204, 8.755, 24.981], [3.66, 5.511, 19.091], [1.342, 9.21, 19.516], [0.321, 7.64, 19.059], [3.454, 2.358, 24.547], [2.047, 5.198, 21.175], [3.623, 1.477, 20.871], [0.116, 0.314, 19.048], [3.067, 8.218, 20.083], [3.456, 3.827, 23.156], [6.956, 3.826, 23.165], [2.134, 3.921, 19.614], [1.712, 6.314, 24.93], [4.464, -0.05, 17.325], [-0.047, 3.83, 23.169], [6.953, 2.353, 24.552], [5.627, 9.946, 14.836], [4.953, 7.971, 17.493], [8.703, 6.313, 24.937], [3.608, 6.444, 20.855], [-0.093, 1.312, 20.744], [5.458, 7.372, 19.989], [8.28, 7.588, 19.837], [1.395, -0.234, 21.278], [1.707, 3.506, 24.977], [6.958, 1.101, 22.966], [6.389, 8.303, 16.018], [3.462, 6.356, 22.971], [-0.054, 1.104, 22.971], [7.214, 6.931, 17.27], [5.206, 4.945, 23.453], [-0.049, 9.076, 23.172], [6.957, 6.354, 22.975], [9.34, 4.938, 18.112], [3.452, 9.075, 23.165], [8.702, 3.505, 24.985], [5.394, 6.089, 18.169], [9.181, 6.924, 18.217], [3.455, 7.607, 24.558], [4.861, 9.235, 19.19], [-0.047, 7.609, 24.565], [8.704, 4.946, 23.461], [1.766, 2.342, 21.001], [5.205, 1.062, 24.917], [6.954, 7.606, 24.561], [3.453, 1.101, 22.966], [8.814, -0.088, 21.358], [6.956, 9.073, 23.167], [5.205, 6.311, 24.931], [7.022, 0.562, 20.769], [-0.048, 2.358, 24.555], [5.056, 10.206, 21.213], [5.205, 10.189, 23.448], [-0.044, 6.356, 22.98], [8.702, 8.757, 24.989], [1.702, 10.193, 23.454], [5.201, 3.504, 24.978], [7.12, 6.556, 20.911], [1.237, 4.331, 17.775], [5.611, 2.173, 21.004], [6.608, 10.073, 19.117], [1.702, 1.066, 24.922], [8.702, 10.193, 23.455], [6.91, 3.659, 20.728], [1.707, 4.946, 23.455], [5.326, 5.176, 21.407], [8.7, 1.063, 24.928], [8.201, 2.195, 20.342], [8.324, 4.971, 21.361], [10.026, 9.365, 14.583], [3.729, 2.85, 19.471], [2.602, 6.426, 13.295], [5.353, 0.179, 13.572], [4.702, 5.528, 15.072], [5.328, 4.342, 14.263], [0.039, 3.17, 19.474], [9.85, 2.712, 17.063], [3.893, 0.023, 13.117], [8.123, 9.565, 16.3], [0.221, 0.66, 16.418], [1.502, 2.651, 12.037], [10.442, 7.965, 12.356], [2.39, 1.547, 17.125], [-0.171, 3.76, 18.032], [9.034, 8.606, 15.45], [5.448, 6.823, 14.846], [6.197, 10.116, 12.433], [4.739, 5.08, 16.512], [8.65, 9.275, 11.651], [2.016, 9.632, 17.469], [9.838, 7.768, 16.464], [3.918, 6.188, 12.415], [7.997, 7.784, 14.672], [3.039, 0.31, 17.645], [5.596, 1.727, 13.732]]}, "notes_on_the_results": {"known_limit": "Where our DFT code holds a lanthanide's 4f shell in the core, it uses pslibrary's PAW files with an added f projector. That projector was set by agreement with VASP, so a repeat in VASP isn't wholly independent. "}, "run_times": ["melt and quench of 2 cells with the learned potential PET-MAD, 64 runs (170 atoms): 2,153 to 7,219 s each on 4 vCPUs (AMD EPYC, Intel Xeon).", "r²SCAN relaxation in our DFT code, 128 runs (170 atoms): 154 to 1,458 s each on 16 vCPUs (AMD EPYC, Intel Xeon).", "HSE06 single point in our DFT code, 4 runs (170 atoms): 589 to 889 s each on 16 vCPUs (AMD EPYC, Intel Xeon)."]}